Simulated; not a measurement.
{"formula": "Cs3In2I5Br2", "space_group": "I4/mmm", "property": "Bader charges", "method": {"name": "r²SCAN+rVV10, with Bader's analysis of the density", "program": "our DFT code", "known_error": "In our tests on over 100 crystals, our DFT code's and VASP's mean charges of an element differed by 0.01 e in the median, and by about 0.3 e at most, in perchlorates, where our DFT code's match a calculation with all the electrons."}, "notes": ["Sites are numbered by element in the order of the structure's list, and are given only where an element's atoms differ by 0.05 e or more.", "A Bader charge is not an oxidation state: in a salt it's usually smaller, and in an alloy it also counts how the atoms share the space.", "Our own script averages the atoms' charges, and gives any maximum of the density on a bond between two like atoms of a non-metal or metalloid to those atoms.", "Electrons between the atoms, as in an electride, count as an atom's unless the density has a maximum there.", "The values leave out spin–orbit coupling."], "caution": "The crystal's structure or ground state is in some doubt; see the notes after the results.", "values": {"mean_charges_e": {"Cs": 0.86, "In": 0.94, "I": -0.59, "Br": -0.75}, "charges_of_unlike_sites_e": {"I1": -0.66, "I2": -0.58}, "mean_basin_volumes_Å3": {"Cs": 42.7, "In": 20.7, "I": 49.4, "Br": 48.0}}, "structure": {"cell": {"a": 5.972, "c": 30.252}, "sites": [["Cs", "2a", 0, 0, 0], ["Cs", "4e", 0, 0, 0.1852], ["In", "4e", 0, 0, 0.3951], ["I", "2b", 0, 0, 0.5], ["I", "8g", 0, 0.5, 0.1], ["Br", "4e", 0, 0, 0.3016]], "relaxed_in": "r²SCAN+rVV10", "starting_structure": "a calculated one from the Alexandria database"}, "ground_state": {"method": "r²SCAN+rVV10", "program": "our DFT code", "energy_above_hull_meV_per_atom": 53, "magnetic_order": "none"}, "notes_on_the_results": {"notes": ["The basins leave out 5% of the cell, where the density is under 0.001 electrons per bohr³.", "The remaining notes are on the crystal's structure and ground state.", "In our runs, under 1% of the halogen-rich crystals that began from a measured structure were metals without moments. So the real crystal may distort, split its valences or take moments, and have a gap, though HSE06 seldom opened one in such a metal's own structure."]}, "run_times": {"this_property": ["Our DFT code, r²SCAN+rVV10 single point with Bader charges (12 atoms, 243 k-points): 24 s on 16 vCPUs (Intel Xeon)."]}}